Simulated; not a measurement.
{"formula": "ScIr5P", "space_group": "P4/mmm", "property": "plasma frequency and Fermi velocity", "method": {"name": "r²SCAN", "program": "The DFT code and BoltzTraP2 26.3.1", "known_error": "In our tests on 28 metals, its plasma frequencies missed the measured ones by 13% in the median and were mostly too high, most of all in the magnets Fe and FeSn, at 1.7 and 2.6 times the measured."}, "notes": ["BoltzTraP2 interpolated the bands from 1183 irreducible k-points. The sums over the Fermi surface are at 300 K, without spin–orbit coupling. The plasma frequency is Drude's, unscreened. All electrons are taken to have one mean free path λ, which isn't calculated. Correlations that make electrons heavier are left out."], "structure": {"cell": {"a": 3.935, "c": 6.684}, "sites": [["Sc", "1a", 0, 0, 0], ["Ir", "1c", 0.5, 0.5, 0], ["Ir", "4i", 0, 0.5, 0.2943], ["P", "1d", 0.5, 0.5, 0.5]], "relaxed_in": "r²SCAN", "starting_structure": "a calculated one from the Alexandria database"}, "values": {"plasma_frequency_eV": 5.01, "rms_fermi_velocity_1e5_m_per_s": 4.62, "resistivity_times_mean_free_path_1e-16_ohm_m2": 10.1, "lowest_plasma_frequency_eV": 4.65, "highest_plasma_frequency_eV": 5.18, "resistivity_times_mean_free_path_along_best_axis_1e-16_ohm_m2": 10.1, "resistivity_times_mean_free_path_along_worst_axis_1e-16_ohm_m2": 10.1}, "ground_state": {"method": "r²SCAN", "program": "dft", "energy_above_hull_meV_per_atom": 82, "magnetic_order": "none"}, "notes_on_the_results": {"notes": ["The plasma frequency is 5.18 eV in the ab plane and 4.65 along c, with a root mean square of 5.01. On their own k-mesh, these sums have 0.67 states per eV and atom at the Fermi level."]}, "run_times": {"this_property": ["r²SCAN single point with band energies, 2 runs (7 atoms, 392 k-points): 22 s (bands at 192 k-points) and 29 s (bands at 84 k-points) on 4 vCPUs (Intel Xeon).", "r²SCAN single point with band energies, 5 runs (7 atoms, 392 k-points): from 9 s to 18 s (both of those: bands at 320 k-points) on 16 vCPUs (Intel Xeon), summing to 69 s.", "BoltzTraP2, band interpolation and Boltzmann transport, 4 runs (7 atoms, 8 bands): from 7 s (84 irreducible k-points) to 19 s (1,183 irreducible k-points) on 4 vCPUs (AMD EPYC), summing to 46 s.", "Together these used 25 vCPU-minutes."]}}